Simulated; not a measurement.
{"formula": "NiPdSn4", "space_group": "P4/mmm", "property": "orbital make-up of the electronic states", "method": {"name": "r²SCAN, with Löwdin's projections of the states", "program": "our DFT code", "known_error": "In our tests on 61 crystals, our DFT code and VASP agreed within 0.05 eV on a centre and 1 point on a share nine times in ten, but another choice of orbitals often changes a share by 10 to 60% of itself, and typically moves a centre by 0.1 eV, or by 0.3 for an early metal's d and 0.7 for a metal's p."}, "notes": ["Our DFT code projects the states on free atoms' orbitals, made orthogonal by Löwdin's method, and our own script averages over energy, so counts and shares are approximate.", "A shell's centre is the mean energy of the middle 80% of its filled states, over all its element's atoms, and its marks are the means around their 10% and 90% points. Its count includes its share of the bonds, so a formally empty shell has one too.", "Energies are from the Fermi level, and states are counted down to −12 eV, or −17 for Sn 5s and Sn 5p. A shell may have gaps between its marks, so its centre is a mean and needn't be a level. Weight in a distant band can pull a mark far out, and the centre too.", "Densities of states are of both spins, and are converged to about 5%, except beside narrow peaks and in dips. Those at the Fermi level are averaged over about 0.1 eV, so beside a steep edge they take in its tail.", "The rest of the states lies in shells that aren't named, such as most elements' outer s, or in no orbital, as between the atoms. Most metals' empty p shells aren't projected on, so their neighbours' counts and shares take in part of that weight.", "These states are calculated without spin–orbit coupling, which would split Sn 5p.", "The remaining notes are on the crystal's structure and ground state.", "r²SCAN puts grey tin, the reference for Sn, about 0.1 eV per atom too far below white tin, the metal (against the real difference in Mehl et al., arXiv:2010.07168). So a metal's formation energy can be about 0.1 eV too high for each Sn atom, as our fit to measured intermetallics also finds, with a wide scatter. That changes its energy above the hull only where elemental Sn is a competing phase."], "structure": {"cell": {"a": 4.48, "c": 6.397}, "sites": [["Ni", "1a", 0, 0, 0], ["Pd", "1d", 0.5, 0.5, 0.5], ["Sn", "4i", 0, 0.5, 0.2414]], "relaxed_in": "r²SCAN", "starting_structure": "a calculated one from the Alexandria database"}, "values": {"filled_shells": {"Ni 3d": {"electrons_per_atom": 8.9, "centre_eV": -2.14, "lower_mark_eV": -3.3, "upper_mark_eV": -1.2}, "Pd 4d": {"electrons_per_atom": 9.3, "centre_eV": -3.93, "lower_mark_eV": -5.5, "upper_mark_eV": -2.4}, "Sn 5s": {"electrons_per_atom": 1.5, "centre_eV": -7.57, "lower_mark_eV": -10.4, "upper_mark_eV": -2.0}, "Sn 5p": {"electrons_per_atom": 2.6, "centre_eV": -3.78, "lower_mark_eV": -8.3, "upper_mark_eV": -0.9}}, "states_at_the_fermi_level_per_eV_per_atom": 0.37, "mean_states_per_eV_per_atom_in_ranges_from_the_fermi_level": {"−1.5 to 0 eV": 0.46, "−0.3 to 0 eV": 0.4, "0 to 0.3 eV": 0.38, "0 to 1.5 eV": 0.42}, "shares_at_the_fermi_level_percent": {"Sn 5p": 48, "Ni 3d": 20, "Sn 5s": 18, "Pd 4d": 8, "the rest": 5}, "states_at_the_fermi_level_per_eV_per_atom_of_its_element": {"Ni 3d": 0.43, "Pd 4d": 0.18, "Sn 5s": 0.098, "Sn 5p": 0.27}}, "ground_state": {"method": "r²SCAN", "program": "our DFT code", "energy_above_hull_meV_per_atom": 14, "magnetic_order": "none"}, "notes_on_the_results": {"notes": ["Within 1.5 eV of the Fermi level the density of states, per eV and atom and averaged over about 0.1 eV, is highest (1.06) at the lower end of that range. Within 1.5 eV of the Fermi level it is lowest (0.23) at the upper end of that range."]}, "run_times": {"this_property": ["Our DFT code, r²SCAN single point with density of states (6 atoms, 384 k-points, 2,475-point k-mesh for the density of states): 20 s on 4 vCPUs (AMD EPYC)."]}}